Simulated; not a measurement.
{"formula": "C6H6N2O4S", "space_group": "P2_1", "property": "orbital make-up of the electronic states", "method": {"name": "r²SCAN+rVV10, with Löwdin's projections of the states", "program": "our DFT code", "known_error": "In our tests on 61 crystals, our DFT code and VASP agreed within 0.05 eV on a centre and 1 point on a share nine times in ten, but another choice of orbitals often changes a share by 10 to 60% of itself, and typically moves a centre by 0.1 eV, or by 0.3 for an early metal's d and 0.7 for a metal's p."}, "notes": ["Our DFT code projects the states on free atoms' orbitals, made orthogonal by Löwdin's method, and our own script averages over energy, so counts and shares are approximate.", "A shell's centre is the mean energy of the middle 80% of its filled states, over all its element's atoms, and its marks are the means around their 10% and 90% points. Its count includes its share of the bonds, so a formally empty shell has one too.", "Energies are from the valence-band top, and states are counted down to −12 eV. A shell may have gaps between its marks, so its centre is a mean and needn't be a level. Weight in a distant band can pull a mark far out, and the centre too.", "The shares of the highest filled and the lowest empty state are means over any states that are degenerate with them. Those within 0.3 eV can differ, since a flatter band nearby can outweigh that state.", "The rest of the states lies in shells that aren't named, such as most elements' outer s, or in no orbital, as between the atoms.", "The remaining notes are on the crystal's structure and ground state.", "In a crystal of molecules, the gap in r²SCAN+rVV10 was typically 35 to 45% narrower than by G₀W₀ in our tests."], "caution": "Some of these results are doubtful; see the notes after them.", "structure": {"cell": {"a": 6.777, "b": 7.993, "c": 7.457, "beta": 108.54}, "sites": [["C", "2a", 0.0283, 0, 0.2886], ["C", "2a", 0.084, 0.3004, 0.31], ["C", "2a", 0.1027, 0.8185, 0.8348], ["C", "2a", 0.1473, 0.1391, 0.37], ["C", "2a", 0.1587, 0.5233, 0.8564], ["C", "2a", 0.2259, 0.6835, 0.9198], ["H", "2a", 0.0806, 0.875, 0.3372], ["H", "2a", 0.1747, 0.4094, 0.3725], ["H", "2a", 0.2526, 0.4155, 0.9186], ["H", "2a", 0.3706, 0.7043, 0.0323], ["H", "2a", 0.4122, 0.7193, 0.6122], ["H", "2a", 0.4456, 0.5061, 0.6421], ["O", "2a", 0.0649, 0.1056, 0.8135], ["O", "2a", 0.3331, 0.0055, 0.0295], ["O", "2a", 0.3913, 0.9527, 0.6346], ["O", "2a", 0.4296, 0.2608, 0.6638], ["N", "2a", 0.172, -0.0113, 0.8971], ["N", "2a", 0.4312, 0.6069, 0.5551], ["S", "2a", 0.3917, 0.1134, 0.547]], "relaxed_in": "r²SCAN+rVV10", "starting_structure": "one from the Crystallography Open Database, whose cell is measured, but whose atoms' places may be assumed or poorly refined"}, "values": {"filled_shells": {"C 2p": {"electrons_per_atom": 2.9, "centre_eV": -4.11, "lower_mark_eV": -9.4, "upper_mark_eV": -0.3}, "H 1s": {"electrons_per_atom": 0.6, "centre_eV": -5.63, "lower_mark_eV": -9.7, "upper_mark_eV": -2.7}, "O 2p": {"electrons_per_atom": 4.6, "centre_eV": -2.71, "lower_mark_eV": -7.2, "upper_mark_eV": -0.6}, "N 2p": {"electrons_per_atom": 3.2, "centre_eV": -5.32, "lower_mark_eV": -8.8, "upper_mark_eV": -0.7}, "S 3p": {"electrons_per_atom": 1.6, "centre_eV": -6.79, "lower_mark_eV": -10.0, "upper_mark_eV": -3.8}}, "shares_within_0.3_eV_of_the_valence_band_top_percent": {"C 2p": 65, "N 2p": 22, "O 2p": 12, "the rest": 2}, "shares_within_0.3_eV_of_the_conduction_band_bottom_percent": {"O 2p": 41, "C 2p": 31, "N 2p": 25, "the rest": 3}, "shares_of_the_highest_filled_state_percent": {"C 2p": 63, "N 2p": 25, "O 2p": 10, "the rest": 2}, "shares_of_the_lowest_empty_state_percent": {"O 2p": 42, "C 2p": 31, "N 2p": 24, "the rest": 3}}, "ground_state": {"method": "r²SCAN+rVV10", "program": "our DFT code", "energy_above_hull_meV_per_atom": 393, "magnetic_order": "none"}, "notes_on_the_results": {"notes": ["What a shell has below the lowest energy that is counted, as in the 2s bands of N, O and F, is left out, so its count can be short. That limit may run through a band here, so the marks and centres of S 3p may depend on it.", "The remaining notes are on the crystal's structure and ground state.", "Its volume ends 7% smaller than in the measured structure from which it began. The calculation leaves out thermal and zero-point expansion."]}, "run_times": {"this_property": ["Our DFT code, r²SCAN+rVV10 single point with density of states (38 atoms, 4×4×4 k-mesh, 504-point k-mesh for the density of states): 1.7 min on 16 vCPUs (AMD EPYC)."]}}